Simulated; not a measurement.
{"formula": "Cu6TaNbTe8", "space_group": "P-4m2", "property": "spin–orbit splittings at the band edges", "method": {"name": "r²SCAN with spin–orbit coupling", "program": "dft", "known_error": "In our tests on 11 semiconductors with no atom heavier than tellurium, r²SCAN's split-off energies were typically 5% under the measured ones (in Carrier and Wei, arXiv:cond-mat/0403409), while its gaps are usually too narrow, and its spin splittings have had only one test against measurement (Sakano et al., arXiv:1205.3005)."}, "notes": ["The bands, and so the gap, were made self-consistent with spin–orbit coupling, with no atom moved.", "The remaining notes are on the crystal's structure and ground state.", "r²SCAN+rVV10 puts Cu's and Ag's filled d levels too high, so such a compound's gap is typically 0.6 to 1.1 eV too narrow, and can close."], "structure": {"cell": {"a": 8.347, "c": 5.902}, "sites": [["Cu", "1a", 0, 0, 0], ["Cu", "1b", 0.5, 0.5, 0], ["Cu", "4i", 0.2504, 0.2504, 0.5], ["Ta", "1c", 0.5, 0.5, 0.5], ["Nb", "1d", 0, 0, 0.5], ["Te", "4j", 0.2594, 0, 0.2408], ["Te", "4k", 0.2407, 0.5, 0.2405]], "relaxed_in": "r²SCAN+rVV10", "starting_structure": "a calculated one from the Materials Project"}, "values": {"r²SCAN_gap_without_the_coupling_eV": 1.12, "r²SCAN_gap_with_the_coupling_eV": 1.04, "valence_top_at": "Z", "conduction_bottom_at": "M", "valence_spin_splitting_meV": 0, "conduction_spin_splitting_meV": 0, "conduction_spin_splitting_coefficient_α_eV_Å": 0.08}, "ground_state": {"method": "r²SCAN+rVV10", "program": "dft", "energy_above_hull_meV_per_atom": 0, "magnetic_order": "none"}, "notes_on_the_results": {"notes": ["Without the coupling, the valence edge at Z has three levels within 1.0 meV. With it, the second pair of levels there lies under 1 meV lower than the first, and the third 263 meV lower. The closest fit to one threefold level has a split-off energy of 263 meV. That doesn't count as a value, since without the coupling another level lies 522 meV lower, and the coupling here may be strong enough to mingle the two.", "Without the coupling, the conduction edge isn't a threefold level that lies clear of the other bands, so it gets no split-off energy.", "Spins at the valence edge: the band's two branches lie within 1 meV of each other. At Z the level is fourfold, or nearly, so no one linear coefficient describes it. In the directions that were tried, a step of 0.004 Å⁻¹ parts the two levels nearest the gap as an α of up to 0.08 eV Å would, which doesn't count.", "Spins at the conduction edge: the band's two branches lie within 1 meV of each other. Near M they part by 2αk, with a linear coefficient α of 0.08 eV Å across [0 0 1] and next to nothing along it. The spins turn the opposite way to k as k goes round the point, in Dresselhaus's pattern. Their component along any one axis makes up at most 50% of their squared length, with each direction of k weighted by its splitting squared. Rashba's pattern makes up 0% of the spins' squared length, with the same weights."]}, "run_times": {"this_property": ["r²SCAN single point, 2 runs (16 atoms): 18 s (24 k-points) and 52 s (175 k-points) on 4 vCPUs (AMD EPYC).", "r²SCAN single point with band energies (16 atoms, 24 k-points, bands at 59 k-points): 23 s on 16 vCPUs (AMD EPYC).", "r²SCAN single point with band energies, 2 runs (16 atoms, 24 k-points): 29 s (bands at 12 k-points) and 48 s (bands at 32 k-points) on 4 vCPUs (AMD EPYC).", "r²SCAN+SOC single point with band energies (16 atoms, 24 k-points, with a search for the band edges over many further k-points): 1.8 min on 16 vCPUs (AMD EPYC).", "Together these used 45 vCPU-minutes."]}}